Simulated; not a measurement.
{"formula": "Ti4FeSi", "space_group": "P4/mcc", "property": "magnetic ground state among collinear orders", "method": {"name": "r²SCAN", "program": "dft", "known_error": "On metals of V to Ni other than oxides and halides in our tests, it told rightly whether a magnet has a net moment or is an antiferromagnet in 82 of 96, made strong magnets' net moments 14% too large on average, and gave moments to 13 of 22 that have no magnetic order. Its competing phases and elements may have used any of our builds. Put on one zero, their energies agreed within 0.13 meV per atom in nine of ten, but about one magnetic run in fifty ended in another state."}, "notes": ["The moments are spins alone, and a site's is that within a sphere whose radius is about 0.4 of its atom's shortest bond.", "r²SCAN puts the magnetic metals Cr, Fe and Co too low in energy beside many of their compounds, so one that has been made can seem unstable, most of all where that element is among its competing phases.", "Plain r²SCAN's moments in the antiferromagnetic metals that we tested were about right where the measured ones are large, but 1 to 2 μB too high where those are about 2 μB or less. Plain r²SCAN also gives moments, small or large, to many metals that have no magnetic order."], "caution": "Some of these results are doubtful; see the notes after them.", "values": {"magnetic_order": "antiferromagnetic", "kind_of_order_is_decided_in_this_method": true, "net_moment_μB_per_formula_unit": 0.0, "site_moments_μB": {"Ti": [0.43, -0.43], "Fe": [1.95, -1.95]}, "list_of_orders": [{"order": "the ground state's order (spins opposed in none of the Fe–Fe pairs at 2.45 Å and all at 6.13 Å)", "energy_meV_per_magnetic_atom": -46}, {"order": "spins opposed in none of the Fe–Fe pairs at 2.45 Å and half at 6.13 Å", "energy_meV_per_magnetic_atom": -23}, {"order": "parallel spins on Fe", "energy_meV_per_magnetic_atom": 0}, {"order": "spins opposed in half of the Fe–Fe pairs at 2.45 Å and half at 6.13 Å", "energy_meV_per_magnetic_atom": 129}, {"order": "spins opposed in all of the Fe–Fe pairs at 2.45 Å and all at 6.13 Å", "energy_meV_per_magnetic_atom": 238}]}, "structure": {"cell": {"a": 6.117, "c": 4.94}, "sites": [["Ti", "8m", 0.1551, 0.3375, 0], ["Fe", "2a", 0, 0, 0.25], ["Si", "2c", 0.5, 0.5, 0.25]], "relaxed_in": "r²SCAN", "starting_structure": "a calculated one from the Alexandria database"}, "ground_state": {"method": "r²SCAN", "program": "dft", "energy_above_hull_meV_per_atom": 98}, "notes_on_the_results": {"notes": ["By their coarse meshes of k-points, the list's energies can be several meV off.", "Spins are parallel out to 4.94 Å, and opposed in all of the Fe–Fe pairs at 6.12 Å and in all at 6.60 Å. The spins form alternating (110) layers, 4.3 Å apart.", "This is the lowest state found from 15 collinear starts. The list's distances and energies, per Fe, are from rougher runs with fewer k-points, on the structure relaxed from parallel spins. With the two compared states relaxed and with the full k-points, this state lies 52 meV per Fe below the state whose large Fe spins are parallel. The list leaves out further states, from +139 up."]}}